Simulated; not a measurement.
{"material": "amorphous SiO₂/largely crystalline HfO₂ with an oxide layer of 75% Ti and 25% Yb", "family": "dipole layers between amorphous silica and largely crystalline hafnia", "design": {"dopant": "Ti", "codopant": "Yb", "share": 25}, "added_cations_1e14_per_cm2": {"Ti": 5.44, "Yb": 1.81}, "method": "Learned potentials made this structure. NEP89 quenched the two films, and PET-MAD relaxed them, and then, with every mass set to 25 u, melted the middle of the stack at 5000 K, held it at 3200 K for 4.5 ps, cooled it to 1400 K in 9 ps and then to 100 K, and relaxed it. r²SCAN in VASP at 420 eV (PAW, Γ point, dipole correction) then relaxed it for up to 12 steps, towards 0.12 eV/Å. Atoms tagged 0 stayed where the potentials put them, and those tagged 2 moved as one body. A threshold shift is the vacuum step of a blank, which is the same stack with a layer of HfO₂, less this stack's. The learned potential is poor for open 4f shells, so it melted Lu in place of Yb, and only the DFT relaxation tells the two apart. There Yb is trivalent, with its 4f electrons held in the core, so their levels are left out of the gap. Our DFT code has no PAW file of Eu, Gd or Yb with 4f in the core, so VASP calculated these cells. The undoped ones are our DFT code's.", "check_against_measurements": "This method missed its check: for six elements, differences between mean shifts were 0.32 V off, where 0.25 was allowed and predicting no change gives 0.44. That supports a large change's direction, and not its size. The other quantities are unchecked. Measured with Ti alone, in other stacks: about +0.25 V for 1 nm of its oxide (Maeng et al., Applied Physics Letters 96, 082905, 2010). No measured shift was compared for Yb.", "limits": "There is no silicon channel, gate metal or fixed charge, and the layer was put at the interface by hand. The potentials have no explicit long-range electrostatics. PET-MAD's energies favour large dipoles more than r²SCAN's do, so it probably exaggerates differences between layers. The slab's free faces can set its gap. The melt's height is fixed by an assumed volume for each oxide, which the added thickness mostly repeats.", "note": "This is one small glass. Its step scatters from glass to glass by 0.6 to 1.2 V, depending on the layer, so only the mean of many is a prediction. A state's shares are of its weight inside VASP's PAW spheres, and another division would give other shares.", "zero_of_the_shifts": "The blank only adds HfO₂ to HfO₂, which should shift nothing, yet its vacuum step lies 0.26 ± 0.05 V from that of the stack with no layer, for an unknown cause. So the zero of these shifts is unsure by about that much, and those from the blank were mostly more negative than the measured ones. This layer's mean shift is negative from the blank and positive from the stack with no layer, so the calculation doesn't show which way it moves a threshold.", "threshold_shift_of_all_cells_V": {"mean": -0.087, "standard_error": 0.07, "cells": 126, "mean_from_the_stack_with_no_layer": 0.182}, "r2SCAN": {"vacuum_step_hafnia_less_silica_eV": -2.507, "slab_gap_eV": 2.857, "highest_filled_state_shares": {"O": 0.97, "Si": 0.01, "Hf": 0.01, "Ti": 0.01, "Yb": 0.0}, "lowest_empty_state_shares": {"O": 0.08, "Si": 0.0, "Hf": 0.05, "Ti": 0.87, "Yb": 0.0}, "threshold_shift_V": 0.667, "largest_force_left_eV_per_angstrom": 0.085, "dopants": {"Ti": {"effective_coordination_number": 4.35, "oxygen_bond_angstrom": 1.868, "share_of_its_oxygens_on_Si": 0.36, "share_of_its_oxygens_on_Hf": 0.6}, "Yb": {"effective_coordination_number": 6.1, "oxygen_bond_angstrom": 2.218, "share_of_its_oxygens_on_Si": 0.25, "share_of_its_oxygens_on_Hf": 0.83}}, "Si_O_Si_bridges": 40, "oxygens_on_one_Si": 16, "O_O_bonds": 0}, "structure_from_the_learned_potentials": {"cell_angstrom": [10.5, 10.5, 29.0], "elements": "O Si O Si O O Si Si O Si O Si O O O O Si O O O O Si Si O O O Si O O O O O Si O O O O Si O O O O Si O O Si Si Si O O O Si O O Si O O O O O O Si Si O O O O O Si Si Si Si O Hf O O Hf O O O Hf Hf O O O Hf O Hf O Hf O O Hf O O O O Hf O O O O O Hf Hf O O Hf Hf O O Hf Hf O Hf O O Hf O O O O O O O O Hf O Hf O Hf O O O O O O Hf O O O Hf Hf Hf Ti Ti O O O Ti Ti O Yb Yb O Ti O O O Ti O O O O O O O", "tags": "00111000011111000101011110011001010101110110101111110011011000000000001111222222211212111121222212111111212122222222212111122221112212121111211111111111111111111111111", "positions_angstrom": [[10.264, 2.8, 5.402], [2.263, 7.018, 6.947], [7.654, 4.076, 10.812], [9.576, 9.604, 11.543], [3.706, 7.399, 10.904], [3.798, 2.827, 8.191], [10.419, 5.594, 7.442], [8.931, 3.667, 5.911], [3.517, 6.931, 5.943], [3.995, 8.956, 11.281], [4.258, 1.194, 10.002], [3.792, 2.71, 9.808], [1.566, 4.056, 13.016], [3.164, 6.264, 13.763], [2.628, 7.058, 8.527], [5.298, 7.05, 7.767], [6.586, 6.3, 8.36], [8.554, 0.273, 11.926], [7.691, 7.498, 8.425], [9.002, 6.274, 10.528], [1.378, 5.684, 6.763], [10.32, 8.664, 14.437], [6.321, 1.708, 16.723], [9.199, 2.247, 9.801], [0.414, 10.371, 11.018], [4.754, 1.205, 6.25], [3.985, 2.627, 6.587], [6.758, 1.229, 10.121], [5.397, 7.059, 14.662], [5.816, 10.239, 8.221], [1.142, 0.468, 6.032], [0.851, 2.413, 16.598], [9.658, 3.0, 8.472], [7.926, 5.014, 15.691], [2.437, 2.69, 6.039], [5.721, 5.239, 12.336], [10.167, 6.987, 8.218], [9.001, 4.92, 11.392], [4.965, 3.647, 10.421], [8.744, 5.019, 12.972], [7.506, 3.908, 5.125], [2.867, 9.787, 10.47], [5.552, 0.262, 9.74], [3.308, 9.922, 7.342], [7.378, 2.503, 12.8], [5.055, 7.336, 6.18], [1.353, 9.57, 9.996], [9.041, 7.408, 9.365], [6.175, 5.887, 9.843], [7.625, 2.001, 15.83], [9.08, 8.785, 10.206], [6.102, 4.675, 10.876], [1.452, 8.335, 6.438], [1.031, 9.946, 8.439], [2.364, 6.93, 10.116], [2.381, 3.021, 10.576], [5.306, 8.948, 5.956], [1.968, 5.507, 10.707], [5.419, 9.476, 10.721], [5.923, 6.235, 5.314], [10.247, 4.506, 8.624], [1.723, 9.815, 7.017], [6.281, 4.722, 5.886], [6.855, 5.044, 7.375], [4.933, 3.802, 5.958], [8.547, 2.899, 7.294], [9.44, 5.187, 6.221], [0.447, 2.175, 7.887], [0.943, 2.064, 6.318], [4.836, 10.209, 6.915], [3.984, 2.734, 15.449], [1.47, 4.129, 11.408], [9.603, 7.958, 18.087], [4.344, 4.303, 18.313], [0.661, 6.353, 23.812], [0.656, 8.794, 23.874], [9.41, 2.407, 23.451], [2.407, 6.402, 21.853], [4.156, 6.352, 23.81], [2.408, 1.154, 21.869], [2.407, 7.648, 23.442], [0.61, 9.202, 18.672], [0.61, 0.066, 20.249], [9.407, 9.127, 22.06], [2.323, 4.951, 18.399], [5.91, 2.406, 23.451], [4.296, 10.497, 20.031], [5.953, 1.374, 19.702], [4.153, 5.324, 20.186], [2.266, 6.485, 19.742], [5.904, 6.406, 21.853], [6.246, 5.248, 18.63], [0.66, 4.989, 22.335], [2.408, 3.872, 22.054], [7.658, 8.795, 23.875], [0.658, 3.551, 23.87], [3.93, 7.805, 19.946], [9.408, 7.65, 23.444], [9.316, 5.366, 18.028], [9.918, 2.692, 14.441], [0.842, 2.512, 19.447], [7.408, 7.56, 16.647], [7.597, 2.582, 19.993], [0.581, 3.973, 17.797], [4.158, 10.241, 22.351], [7.624, 0.045, 20.152], [9.41, 6.402, 21.856], [8.155, 3.575, 14.214], [7.659, 10.242, 22.354], [5.909, 3.877, 22.056], [7.659, 1.109, 23.828], [2.408, 2.404, 23.452], [0.658, 10.241, 22.352], [9.412, 3.872, 22.052], [7.661, 4.989, 22.333], [0.661, 1.107, 23.828], [4.156, 8.793, 23.872], [9.439, 1.476, 19.715], [4.159, 1.107, 23.827], [0.74, 4.807, 15.912], [8.054, 5.06, 20.254], [2.676, 2.363, 14.629], [2.156, 7.935, 18.151], [5.909, 9.131, 22.064], [7.662, 3.552, 23.866], [5.908, 1.158, 21.869], [5.907, 7.649, 23.442], [9.533, 0.137, 18.173], [9.461, 6.613, 19.759], [5.708, 8.303, 18.3], [4.158, 4.988, 22.335], [2.407, 9.127, 22.061], [0.624, 7.844, 20.151], [9.409, 1.153, 21.87], [6.131, 2.896, 17.892], [7.656, 6.354, 23.806], [0.557, 5.288, 20.191], [2.449, 1.388, 19.773], [9.736, 7.27, 15.079], [2.293, 0.034, 18.274], [4.157, 3.55, 23.868], [5.761, 6.829, 19.823], [3.318, 8.14, 14.441], [3.795, 9.108, 18.381], [5.51, 7.342, 16.5], [7.761, 4.056, 18.769], [6.386, 0.449, 17.798], [4.133, 2.542, 19.585], [4.881, 3.924, 14.737], [4.767, 5.517, 13.845], [1.121, 3.451, 14.754], [9.869, 8.708, 12.861], [9.651, 1.26, 16.185], [7.75, 9.142, 18.344], [1.449, 8.586, 14.553], [8.818, 6.413, 16.344], [1.133, 7.972, 10.339], [4.513, 6.04, 17.105], [3.915, 9.119, 12.883], [8.022, 1.837, 11.177], [10.355, 4.063, 11.176], [4.153, 8.704, 16.303], [9.814, 9.915, 15.308], [3.517, 3.245, 16.896], [5.037, 1.514, 15.766], [9.18, 2.861, 18.13], [7.645, 7.639, 19.905]]}, "structure_after_r2SCAN": {"cell_angstrom": [10.5, 10.5, 29.0], "elements": "O Si O Si O O Si Si O Si O Si O O O O Si O O O O Si Si O O O Si O O O O O Si O O O O Si O O O O Si O O Si Si Si O O O Si O O Si O O O O O O Si Si O O O O O Si Si Si Si O Hf O O Hf O O O Hf Hf O O O Hf O Hf O Hf O O Hf O O O O Hf O O O O O Hf Hf O O Hf Hf O O Hf Hf O Hf O O Hf O O O O O O O O Hf O Hf O Hf O O O O O O Hf O O O Hf Hf Hf Ti Ti O O O Ti Ti O Yb Yb O Ti O O O Ti O O O O O O O", "tags": "00111000011111000101011110011001010101110110101111110011011000000000001111222222211212111121222212111111212122222222212111122221112212121111211111111111111111111111111", "positions_angstrom": [[10.264, 2.8, 5.402], [2.263, 7.018, 6.947], [7.699, 4.047, 10.814], [9.679, 9.584, 11.539], [3.718, 7.354, 10.918], [3.798, 2.827, 8.191], [10.419, 5.594, 7.442], [8.931, 3.667, 5.911], [3.517, 6.931, 5.943], [4.068, 8.905, 11.255], [4.302, 1.166, 10.002], [3.828, 2.676, 9.793], [1.769, 4.117, 12.918], [3.496, 6.209, 14.008], [2.628, 7.058, 8.527], [5.298, 7.05, 7.767], [6.586, 6.3, 8.36], [8.619, 0.196, 11.978], [7.691, 7.498, 8.425], [9.022, 6.251, 10.507], [1.378, 5.684, 6.763], [10.673, 8.638, 14.365], [6.806, 1.629, 16.583], [9.237, 2.227, 9.805], [0.466, 10.41, 10.984], [4.754, 1.205, 6.25], [3.985, 2.627, 6.587], [6.797, 1.188, 10.204], [5.87, 7.09, 14.506], [5.816, 10.239, 8.221], [1.142, 0.468, 6.032], [1.419, 2.378, 16.413], [9.658, 3.0, 8.472], [8.438, 4.893, 15.803], [2.437, 2.69, 6.039], [5.795, 5.208, 12.294], [10.167, 6.987, 8.218], [9.039, 4.909, 11.38], [4.999, 3.611, 10.415], [8.817, 5.052, 12.97], [7.506, 3.908, 5.125], [2.918, 9.758, 10.494], [5.601, 0.241, 9.745], [3.308, 9.922, 7.342], [7.636, 2.502, 12.858], [5.055, 7.336, 6.18], [1.406, 9.578, 9.984], [9.047, 7.406, 9.359], [6.197, 5.865, 9.837], [8.121, 1.922, 15.723], [9.132, 8.763, 10.229], [6.149, 4.629, 10.835], [1.452, 8.335, 6.438], [1.031, 9.946, 8.439], [2.376, 6.928, 10.103], [2.408, 2.98, 10.537], [5.306, 8.948, 5.956], [1.966, 5.485, 10.606], [5.476, 9.409, 10.659], [5.923, 6.235, 5.314], [10.247, 4.506, 8.624], [1.723, 9.815, 7.017], [6.281, 4.722, 5.886], [6.855, 5.044, 7.375], [4.933, 3.802, 5.958], [8.547, 2.899, 7.294], [9.44, 5.187, 6.221], [0.447, 2.175, 7.887], [0.943, 2.064, 6.318], [4.836, 10.209, 6.915], [4.513, 2.725, 15.371], [1.522, 4.116, 11.326], [10.221, 7.9, 17.901], [4.943, 4.269, 18.16], [1.297, 6.325, 23.603], [1.292, 8.767, 23.664], [10.047, 2.379, 23.242], [3.043, 6.374, 21.644], [4.793, 6.324, 23.601], [3.044, 1.127, 21.66], [3.043, 7.62, 23.233], [1.226, 9.16, 18.497], [1.233, 0.023, 20.065], [10.044, 9.099, 21.851], [2.938, 4.921, 18.247], [6.546, 2.379, 23.242], [4.903, 10.474, 19.875], [6.569, 1.357, 19.541], [4.777, 5.292, 19.998], [2.89, 6.466, 19.551], [6.541, 6.378, 21.644], [6.847, 5.196, 18.463], [1.296, 4.962, 22.126], [3.044, 3.845, 21.845], [8.295, 8.767, 23.666], [1.295, 3.524, 23.661], [4.555, 7.76, 19.785], [10.044, 7.623, 23.235], [9.953, 5.3, 17.917], [10.306, 2.739, 14.377], [1.46, 2.462, 19.278], [7.967, 7.538, 16.503], [8.212, 2.55, 19.793], [1.202, 3.92, 17.656], [4.794, 10.214, 22.142], [8.258, 0.02, 19.965], [10.047, 6.375, 21.647], [8.505, 3.548, 14.218], [8.296, 10.215, 22.145], [6.546, 3.85, 21.847], [8.296, 1.082, 23.619], [3.045, 2.377, 23.242], [1.294, 10.214, 22.143], [10.048, 3.845, 21.843], [8.298, 4.961, 22.124], [1.298, 1.08, 23.619], [4.792, 8.765, 23.663], [10.056, 1.431, 19.533], [4.796, 1.079, 23.618], [1.275, 4.818, 15.843], [8.67, 5.032, 20.066], [3.245, 2.554, 14.431], [2.776, 7.909, 17.998], [6.546, 9.103, 21.855], [8.298, 3.524, 23.657], [6.545, 1.131, 21.66], [6.544, 7.621, 23.233], [10.156, 0.095, 18.017], [10.08, 6.577, 19.581], [6.309, 8.291, 18.148], [4.794, 4.961, 22.126], [3.043, 9.1, 21.852], [1.234, 7.81, 19.965], [10.045, 1.126, 21.661], [6.677, 2.836, 17.735], [8.293, 6.327, 23.597], [1.187, 5.26, 20.011], [3.08, 1.363, 19.582], [10.213, 7.17, 14.938], [2.909, -0.004, 18.117], [4.794, 3.522, 23.658], [6.386, 6.797, 19.621], [3.658, 8.126, 14.462], [4.416, 9.088, 18.256], [6.072, 7.358, 16.326], [8.376, 4.023, 18.551], [6.912, 0.383, 17.662], [4.756, 2.514, 19.465], [5.528, 3.923, 14.835], [5.133, 5.495, 13.918], [1.571, 3.475, 14.642], [10.13, 8.705, 12.833], [10.162, 1.264, 16.047], [8.364, 9.11, 18.136], [1.804, 8.63, 14.518], [9.373, 6.359, 16.278], [1.165, 7.986, 10.355], [5.097, 6.033, 16.975], [4.123, 9.065, 12.864], [8.126, 1.779, 11.214], [10.397, 4.036, 11.202], [4.679, 8.719, 16.195], [10.135, 9.841, 15.288], [4.034, 3.118, 16.858], [5.512, 1.441, 15.636], [9.802, 2.794, 17.945], [8.267, 7.597, 19.684]]}, "run_times": ["melt and quench of 2 cells with the learned potential PET-MAD, 64 runs (167 atoms): 2,597 to 5,814 s each on 4 vCPUs (AMD EPYC, Intel Xeon).", "r²SCAN relaxation in VASP, 128 runs (167 atoms): 1,083 to 16,173 s each on 16 vCPUs (AMD EPYC, Intel Xeon).", "HSE06 single point in VASP, 4 runs (167 atoms): 1,856 to 2,210 s each on 16 vCPUs (AMD EPYC, Intel Xeon)."]}